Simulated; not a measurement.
{"formula": "SrC6", "space_group": "P6_3/mmc", "property": "plasma frequency and Fermi velocity", "method": {"name": "r²SCAN", "program": "The DFT code and BoltzTraP2 26.3.1", "known_error": "In our tests on 28 metals, its plasma frequencies missed the measured ones by 13% in the median and were mostly too high, most of all in the magnets Fe and FeSn, at 1.7 and 2.6 times the measured."}, "notes": ["BoltzTraP2 interpolated the bands from 108 irreducible k-points. The sums over the Fermi surface are at 300 K, without spin–orbit coupling. The plasma frequency is Drude's, unscreened. All electrons are taken to have one mean free path λ, which isn't calculated. Correlations that make electrons heavier are left out."], "structure": {"cell": {"a": 4.319, "c": 9.847}, "sites": [["Sr", "2c", "1/3", "2/3", 0.25], ["C", "12i", 0.3334, 0, 0]], "relaxed_in": "r²SCAN", "starting_structure": "a calculated one from the Materials Project"}, "values": {"plasma_frequency_eV": 5.76, "rms_fermi_velocity_1e5_m_per_s": 7.96, "resistivity_times_mean_free_path_1e-16_ohm_m2": 12.3, "lowest_plasma_frequency_eV": 3.05, "highest_plasma_frequency_eV": 6.71, "resistivity_times_mean_free_path_along_best_axis_1e-16_ohm_m2": 9.22, "resistivity_times_mean_free_path_along_worst_axis_1e-16_ohm_m2": 36.9}, "ground_state": {"method": "r²SCAN", "program": "dft", "energy_above_hull_meV_per_atom": 0, "magnetic_order": "none"}, "notes_on_the_results": {"notes": ["The plasma frequency is 6.71 eV in the ab plane and 3.05 along c, with a root mean square of 5.76. On their own k-mesh, these sums have 0.23 states per eV and atom at the Fermi level.", "The resistivity times λ is 9.22 × 10⁻¹⁶ Ω m² in the ab plane and 36.9 along c, with a harmonic mean of 12.3."]}, "run_times": {"this_property": ["r²SCAN single point with band energies (14 atoms, 324 k-points, bands at 48 k-points): 14 s on 4 vCPUs (AMD EPYC).", "r²SCAN single point with band energies, 2 runs (14 atoms, 324 k-points): 8 s (bands at 108 k-points) and 14 s (bands at 320 k-points) on 16 vCPUs (AMD EPYC).", "BoltzTraP2, band interpolation and Boltzmann transport, 2 runs (14 atoms, 6 bands): 10 s (48 irreducible k-points) and 10 s (108 irreducible k-points) on 4 vCPUs (AMD EPYC).", "Together these used 8.1 vCPU-minutes."]}}